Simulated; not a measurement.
{"formula": "Y2Cu3In", "space_group": "Fmmm", "property": "Bader charges", "method": {"name": "r²SCAN, with Bader's analysis of the density", "program": "our DFT code", "known_error": "In our tests on over 100 crystals, our DFT code's and VASP's mean charges of an element differed by 0.01 e in the median, and by about 0.3 e at most, in perchlorates, where our DFT code's match a calculation with all the electrons."}, "notes": ["A Bader charge is not an oxidation state: in a salt it's usually smaller, and in an alloy it also counts how the atoms share the space.", "Our own script averages the atoms' charges, and gives any maximum of the density on a bond between two like atoms of a non-metal or metalloid to those atoms.", "Electrons between the atoms, as in an electride, count as an atom's unless the density has a maximum there."], "structure": {"cell": {"a": 7.268, "b": 8.804, "c": 15.165}, "sites": [["Y", "8f", 0.25, 0.25, 0.25], ["Y", "8g", 0.2362, 0, 0], ["Cu", "8i", 0, 0, 0.162], ["Cu", "16m", 0, 0.2426, 0.0808], ["In", "8i", 0, 0, 0.3352]], "relaxed_in": "r²SCAN", "starting_structure": "a calculated one from the Alexandria database"}, "values": {"mean_charges_e": {"Y": 1.68, "Cu": -0.81, "In": -0.91}, "mean_basin_volumes_Å3": {"Y": 16.3, "Cu": 20.4, "In": 27.3}}, "ground_state": {"method": "r²SCAN", "program": "our DFT code", "energy_above_hull_meV_per_atom": 103, "magnetic_order": "none"}, "run_times": {"this_property": ["Our DFT code, r²SCAN single point with Bader charges (12 atoms, 384 k-points): 18 s on 16 vCPUs (Intel Xeon)."]}}